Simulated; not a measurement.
{"formula": "Ti3NbGa2", "space_group": "P-3m1", "property": "relaxed structure and formation energy", "method": {"name": "r²SCAN", "program": "dft", "known_error": "On alloys and other crystals with few anions or none in our tests, it missed measured formation enthalpies by 0.05 eV per atom and volumes by 1.5% on average. Its competing phases and elements may have used one too. Put on one zero, their energies agreed within 0.13 meV per atom in nine of ten, but about one magnetic run in fifty ended in another state."}, "notes": ["A learned potential took the relaxation's first steps, and DFT finished it. No distortion of lower symmetry was looked for, except any that an order of spins or orbitals brings, so the crystal may be unstable against one.", "The hull is built from a list of measured and predicted phases of these elements, in the same method. Most of those were relaxed by a learned potential and then loosely by DFT, which in a few left the potential's cell as it was.", "In our tests the cohesive energies of 22 transition metals missed by 0.4 eV per atom on average, and a compound carries its elements' errors in proportion.", "The states at the Fermi level are averaged over about 0.1 eV.", "A label such as Ti1 counts that element's sites, in the structure's order.", "The formation energy is relative to ω-Ti (lower in r²SCAN than its usual form), bcc Nb and α-Ga.", "Our list of phases has no other structure of this formula, so none was compared."], "caution": "Some of these results are doubtful; see the notes after them.", "values": {"formation_energy_eV_per_atom": -0.469, "energy_above_hull_meV_per_atom": 0, "cohesive_energy_eV_per_atom": 4.83, "band_gap_eV": 0.0, "states_at_fermi_level_per_eV_per_atom": 0.68, "unenhanced_sommerfeld_coefficient_mJ_per_K2_per_mol_of_atoms": 1.6, "density_g_per_cm3": 6.46, "volume_Å3_per_atom": 16.11, "magnetic_order": "antiferromagnetic", "kind_of_order_is_decided_in_this_method": true, "net_moment_μB_per_formula_unit": 0.0, "dimensions_of_bonding": 3, "is_polar": false, "nearest_neighbours_Å": {"Ti–Ga": 2.63, "Ti–Nb": 2.71}, "neighbours": {"Ti1": "2 Nb at 2.71 Å, 6 Ga at 2.92 Å and 6 Ti at 3.00 Å", "Ti2": "5 Ga (3 at 2.63, 1 at 2.67 and 1 at 2.75 Å), 3 Nb at 2.90 Å and 3 Ti at 3.00 Å", "Nb": "8 Ti (2 at 2.71 and 6 at 2.90 Å) and 6 Ga at 2.99 Å", "Ga": "8 Ti at 2.63 to 2.92 Å and 3 Nb at 2.99 Å"}, "shortest_distances_of_other_pairs_Å": {"Ga–Ga": 3.66}, "lowest_mixture_of_other_formulas": [{"formula": "Ti2Ga", "space_group": "P6_3/mmc", "share_of_atoms": 0.5, "formation_energy_eV_per_atom": -0.46, "structure_is_from": "the Materials Project"}, {"formula": "TiNbGa", "space_group": "P6_3/mmc", "share_of_atoms": 0.5, "formation_energy_eV_per_atom": -0.471, "structure_is_from": "Alexandria"}], "energy_above_that_mixture_meV_per_atom": -3}, "structure": {"cell": {"a": 4.538, "c": 5.419}, "sites": [["Ti", "1a", 0, 0, 0], ["Ti", "2d", "1/3", "2/3", 0.2708], ["Nb", "1b", 0, 0, 0.5], ["Ga", "2d", "1/3", "2/3", 0.7639]], "relaxed_in": "r²SCAN", "before_relaxation": {"source": "a guess, made by putting other elements into another crystal's structure, and relaxing or resizing it with learned potentials", "space_group": "P-3m1", "cell": {"a": 4.533, "c": 5.407}, "sites": [["Ti", "1a", 0, 0, 0], ["Ti", "2d", "1/3", "2/3", 0.2659], ["Nb", "1b", 0, 0, 0.5], ["Ga", "2d", "1/3", "2/3", 0.7601]]}}, "notes_on_the_results": {"notes": ["The relaxed crystal is itself among the listed phases, one built by analogy with a form of Ti₃NbAl₂.", "DFT often gives a metal weak moments that the real one lacks, so this one's may not be real."]}, "run_times": {"relaxation_and_ground_state": ["The learned potential PET-MAD, first guess at the structure, which DFT may not use (6 atoms): 13 s on 4 vCPUs (AMD EPYC).", "r²SCAN single point, 5 runs (6 atoms): from 8 s (5×5×5 k-mesh, spin-polarised) to 29 s (972 k-points, spin-polarised) on 4 vCPUs (AMD EPYC), summing to 71 s.", "r²SCAN single point, 2 runs (12 atoms, spin-polarised): 20 s (288 k-points, light settings) and 24 s (486 k-points) on 16 vCPUs (AMD EPYC).", "r²SCAN relaxation (6 atoms, 448 k-points, spin-polarised, 5 steps): 12 s on 16 vCPUs (AMD EPYC).", "r²SCAN single point (12 atoms, 288 k-points, spin-polarised, light settings): 42 s on 16 vCPUs (AMD EPYC).", "r²SCAN single point (12 atoms, 243 k-points, spin-polarised, light settings): 60 s on 4 vCPUs (AMD EPYC).", "r²SCAN single point with band energies (12 atoms, 486 k-points, bands at 324 k-points, spin-polarised): 63 s on 16 vCPUs (AMD EPYC).", "Together these used 53 vCPU-minutes."]}}